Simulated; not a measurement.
{"formula": "NaBa4Pu3O12", "space_group": "C2/m", "property": "magnetic ordering temperature, exchange couplings and magnons", "method": {"name": "r²SCAN+U (U = 1 eV on Pu) fit to collinear orders' energies, with a classical Monte Carlo", "program": "The DFT code and UppASD 6.0.2", "known_error": "Our tests had too few crystals with such spins to give its error."}, "notes": ["These values belong to the calculated collinear order, which may well not be the real one, and another order would have others.", "The couplings are from the energies of collinear orders, with the relaxed crystal held. 25 runs were made, in cells of up to 40 atoms. The k-meshes have 16 to 27 points.", "The Curie–Weiss temperature is much rougher than an ordering temperature, and can have the wrong sign where couplings compete.", "With the same couplings, quantum spins S would have mean-field and Curie–Weiss temperatures (S + 1)/S times as large as these classical ones.", "With a U the couplings and magnons may still be too strong. Classical spins order too low, which can hide that in the temperature.", "An element's sites are numbered as they come in the structure.", "The remaining notes are on the crystal's structure and ground state.", "An order of f orbitals can distort a crystal far more here than it really does.", "r²SCAN+U can choose the wrong magnetic order, or give one to a crystal that really has none."], "caution": "The crystal's structure or ground state is in some doubt; see the notes after the results.", "values": {"curie_temperature_K": null}, "structure": {"cell": {"a": 8.677, "b": 12.351, "c": 7.516, "beta": 125.08}, "sites": [["Na", "2a", 0, 0, 0], ["Ba", "2c", 0, 0, 0.5], ["Ba", "2d", 0, 0.5, 0.5], ["Ba", "4e", 0.25, 0.25, 0], ["Pu", "2b", 0, 0.5, 0], ["Pu", "4f", 0.25, 0.25, 0.5], ["O", "4h", 0, 0.2165, 0.5], ["O", "4i", 0.244, 0, 0.9401], ["O", "8j", 0.0826, 0.373, 0.2455], ["O", "8j", 0.1666, 0.1379, 0.2712]], "relaxed_in": "r²SCAN+U (U = 1 eV on Pu)", "starting_structure": "a calculated one from the Alexandria database"}, "ground_state": {"method": "r²SCAN+U", "program": "dft", "energy_above_hull_meV_per_atom": 0, "magnetic_order": "ferrimagnetic", "kind_of_order_is_decided_in_this_method": false}, "notes_on_the_results": {"notes": ["Because of the f moments of Pu, none of the figures below is given as a value.", "They are fitted to E = −Σ J e·e over pairs of unit vectors, so a positive J favours parallel spins. There are 16 couplings, out to 8.7 Å, which take in those of longer bonds. Of the couplings, 8 are too small to tell from none, and taken as none. The fit has no separate term for 2 bonds within that reach, the shortest at 8.72 Å, so their couplings are either missing or taken in by others. The fit misses the energies by 0.10 meV per spin, where those energies span 7.0 meV per spin. With only 7 of the couplings it misses by 0.23, so the others may be standing in for something else, and the results are rough. The spins are Pu2 3.0 and Pu1 3.0 μB, by the orders' net moments. Spin–orbit coupling is left out, and the functional describes the f moments of Pu badly, so what follows may be far from the truth.", "The chief couplings in meV, each with the first atom's number of such neighbours and how their spins lie: Pu2–Pu2 +2.31 (2 at 4.34 Å, parallel), −0.11 (2 at 6.15 Å, parallel), −0.24 (2 at 6.18 Å, parallel), +0.28 (2 at 8.68 Å, parallel), +0.20 (2 at 8.72 Å, parallel); Pu2–Pu1 −1.50 (2 at 4.36 Å, opposed), −0.34 (2 at 6.15 Å, opposed), −0.27 (2 at 6.15 Å, opposed).", "All of one atom's couplings add up to: Pu2 +9.13, Pu1 +8.45 meV. In such a sum each counts as positive where it favours this order. In the model, parallel spins lie 5.6 meV per spin above this order, with the structure held.", "In the model this order is stable against every small turn, so no spiral, canting or other order lies lower.", "In a classical Monte Carlo (UppASD) it orders at 24 K, against 34 K in mean field. The Curie–Weiss temperature is −9.1 K for these classical spins. In a ferrimagnet the Curie–Weiss temperature describes only the susceptibility far above the transition, and says little about the transition itself.", "Magnons, by UppASD's linear spin-wave theory without anisotropy: their band is 9.2 meV wide, and the stiffness D of ħω = Dq² is 70 meV Å², the geometric mean of three principal values that run from 51 to 120. That is an exchange stiffness A of 0.25 pJ/m.", "The remaining notes are on the crystal's structure and ground state.", "The crystal's relaxation moved far from the starting structure.", "The crystal's relaxation began in space group Im-3m with 20 atoms in the primitive cell, and didn't keep that symmetry.", "The ground state's moments on plutonium are the spins alone, without the orbital moments that spin–orbit coupling brings. The real moments on plutonium, and their order, may be quite different, or they may vanish.", "The magnetic order is undecided, since most of the net moment is that of Pu spins, alone or in chains or layers, on which the other spins' couplings largely cancel, and no order was obtained that differs only in that these alternate.", "The pattern of the opposed spins is in doubt, since the order that was lowest in rougher runs seems to lack a change of structure by which the ground state gained."]}, "run_times": {"this_property": ["r²SCAN+U single point, 2 runs (20 atoms, 3×3×3 k-mesh, spin-polarised): 1.9 to 2.9 min each on 4 vCPUs (Intel Xeon).", "r²SCAN+U single point, 23 runs (spin-polarised): from 55 s (20 atoms, 3×3×3 k-mesh) to 6.0 min (40 atoms, 18 k-points) on 16 vCPUs (Intel Xeon), summing to 72 min.", "UppASD, classical Heisenberg Monte Carlo temperature scan with the model's ground state and spin waves (3 spins and 22 couplings per cell, supercells of some thousands of spins): 21 s on 16 vCPUs (AMD EPYC).", "Together these used 20 vCPU-hours."]}}